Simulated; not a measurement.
{"formula": "SnSb6Te10", "space_group": "R-3m", "property": "band gap under pressure", "method": {"name": "r²SCAN+rVV10, from cells of slightly less and more volume with the shape and atoms relaxed, at 0 K", "program": "dft", "known_error": "In our tests of r²SCAN on nine mostly stiff crystals without moments, the gap's dE/d ln V was on average 1.0 eV from the measured one and its dE/dP 7 meV per GPa, though a soft crystal's error per GPa can be many times that."}, "notes": ["Its molecules, chains or layers are only weakly bound to one another, so the modulus, and any slope per GPa, is rough.", "The remaining notes are on the crystal's structure and ground state.", "The ground state's band edges weren't searched for again with spin–orbit coupling, so its gap with that may be too wide. The ground state's two gaps alone don't show whether spin–orbit coupling has inverted the bands.", "Without spin–orbit coupling, a narrow gap in r²SCAN+rVV10 of a compound of Sb, Te, Hg or Tl can be too wide as well as too narrow.", "With spin–orbit coupling a gap in r²SCAN+rVV10 is usually too narrow, unless the bands are inverted, so it needn't be nearer the real one than the gap without."], "caution": "Some of these results are doubtful; see the notes after them.", "values": {"gap_slope_with_pressure_meV_per_GPa": -119, "gap_slope_with_log_volume_eV": 3.61, "least_direct_gap_slope_with_log_volume_eV": 3.61, "hydrostatic_bulk_modulus_GPa": 30.3}, "structure": {"cell": {"a": 4.307, "c": 103.674}, "sites": [["Sn", "3a", 0, 0, 0], ["Sb", "6c", 0, 0, 0.2351], ["Sb", "6c", 0, 0, 0.2959], ["Sb", "6c", 0, 0, 0.4696], ["Te", "6c", 0, 0, 0.0536], ["Te", "6c", 0, 0, 0.1172], ["Te", "6c", 0, 0, 0.1808], ["Te", "6c", 0, 0, 0.3516], ["Te", "6c", 0, 0, 0.4153]], "relaxed_in": "r²SCAN+rVV10", "starting_structure": "a guess, made by putting other elements into another crystal's structure, and relaxing or resizing it with learned potentials"}, "ground_state": {"method": "r²SCAN+rVV10", "program": "dft", "energy_above_hull_meV_per_atom": 0, "band_gap_eV": 0.28, "band_gap_with_spin_orbit_eV": 0.08, "magnetic_order": "none"}, "notes_on_the_results": {"notes": ["With 1% less and more volume (steps of 0.01 in ln V), and the shape and atoms relaxed, the pressure changes by +0.32 and −0.28 GPa, which is a bulk modulus of 30.3 GPa. Each 1% of volume changes a by 0.18% and c by 0.64%.", "The r²SCAN+rVV10 gap changes by −36 meV when squeezed and by +36 meV when stretched, so dE/d ln V is 3.61 eV and dE/dP is −119.3 meV per GPa.", "The gap stays direct, so the least direct gap has nearly the same slope.", "Spin–orbit coupling more than halves the gap in r²SCAN+rVV10, so these values, which leave it out, may be far off."]}, "run_times": {"this_property": ["r²SCAN+rVV10 relaxation in a fixed cell, 7 runs (17 atoms, 100 k-points): from 10 s (1 step) to 31 s (6 steps) on 16 vCPUs (AMD EPYC), summing to 2.1 min.", "r²SCAN+rVV10 single point with band energies, 3 runs (17 atoms, 49 k-points): from 14 s (bands at 35 k-points) to 16 s (bands at 36 k-points) on 16 vCPUs (AMD EPYC), summing to 45 s.", "Together these used 45 vCPU-minutes."]}}